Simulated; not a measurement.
{"formula": "Pd3IrTe8", "space_group": "C2/m", "property": "optical response and colour of a metal", "method": {"name": "r²SCAN+rVV10", "program": "dft", "known_error": "In our tests on 21 metals, its reflectance near 633 nm missed the measured one by 4 percentage points in the median, but by 19 to 28 in copper, TiN and AuAl₂, and in an earlier test by 38 in VN."}, "notes": ["The spectrum is that of independent particles, without local fields or spin–orbit coupling. The free electrons' damping isn't calculated, but taken as 0.1 eV. The transitions between bands are smeared by 0.1 eV, and their lifetimes, which would smooth peaks and dips, are left out.", "A reflectance is a flat surface's at normal incidence, and the colour is that of its mirror reflection in daylight. They and ε are means over polarisations. The film is free-standing and has that mean ε, and the sunlight is AM1.5G. The sphere is far smaller than the wavelength, and a value for a range is a mean over photon energy.", "Local fields would change ε most for light polarised perpendicular to its layers.", "The lowest plasmon is taken as the first energy at which ε₁ rises through zero with an ε₂ under 2, or under 5 if that zero is sharp. The strongest peak of energy loss can lie far higher. Over 8 eV ε₁ often grazes zero, so the plasmon can be many eV wide, and another zero could have counted. Its energy hasn't been tested against measurement."], "structure": {"cell": {"a": 10.455, "b": 8.065, "c": 8.69, "beta": 126.52}, "sites": [["Pd", "2a", 0, 0, 0], ["Pd", "4f", 0.25, 0.25, 0.5], ["Ir", "2b", 0, 0.5, 0], ["Te", "4i", 0.0376, 0, 0.3343], ["Te", "4i", 0.4611, 0, 0.6698], ["Te", "8j", 0.211, 0.2553, 0.1584]], "relaxed_in": "r²SCAN+rVV10", "starting_structure": "a calculated one from the Alexandria database"}, "values": {"unscreened_plasma_energy_of_free_electrons_eV": 3.62, "least_unscreened_plasma_energy_over_polarisations_eV": 3.02, "polarisation_of_plasmon_and_onset": "in the direction in which the crystal conducts best", "lowest_plasmon_eV": 18.65, "interband_onset_eV": null, "reflectance_percent": {"450 nm": 62, "550 nm": 66, "633 nm": 67, "650 nm": 67}, "permittivity_at_633_nm": {"ε1": -11, "ε2": 24}, "interband_ε2": {"0.5 eV": 84, "0.75 eV": 61, "1 eV": 43, "1.25 eV": 36, "1.5 eV": 31, "2 eV": 23, "3 eV": 9.6, "5 eV": 4.5}, "plasmonic_quality_−ε1/ε2_at_633_nm": 0.47, "colour_CIELAB": {"L*": 85, "a*": -1, "b*": 3, "C*": 3}, "sunlight_absorbed_by_an_opaque_piece_percent": 33, "daylight_through_a_10_nm_film_percent": 21, "width_of_hyperbolic_range_eV": 0.0, "absorption_of_a_small_sphere_in_water_um2_per_um3": {"400 to 700 nm": 17, "700 to 1350 nm": 3.9}, "mean_interband_ε2_from_800_to_2500_nm": 48}, "ground_state": {"method": "r²SCAN+rVV10", "program": "dft", "energy_above_hull_meV_per_atom": 2, "magnetic_order": "none"}, "notes_on_the_results": {"notes": ["The free electrons' plasma energy is 3.62 eV (4.0 along b, 3.7 at 50° from c and 3.0 at 13° from a). The plasmon is given for light polarised in the direction in which the crystal conducts best. That polarisation's ε₁ first rises through zero at 4.87 eV, but with an ε₂ of 4.5 that is too damped to count as a plasmon. With such a loss a zero counts only if its width is under a fifth of its energy, and this one's width is more than that energy. The lowest zero that is sharp, or has little loss, is the plasmon at 18.65 eV.", "Up to 8 eV, the mean ε₂ of the transitions between bands has a local peak of 5.8 at 6.9 eV. For light polarised in the direction in which the crystal conducts best, the ε₂ of the transitions between bands is already over 1 at 0.3 eV, the lowest energy that is looked at, so no onset is given. A clear window, in which it stays under 1 just above the plasmon, is looked for only where the plasmon lies under 5 eV.", "At 633 nm, depending on the polarisation, the reflectance runs from 62 to 70%, a contrast of 8 points.", "The absorption of a small sphere of it in water has no strong, clear peak between 0.5 and 5 eV, but rises to 83 μm² per μm³ by 5 eV. The sphere's plasmon needs ε₁ near −3.5 and a small ε₂.", "From 4.87 eV to 7.02 eV, ε₁ is negative for one polarisation and positive for another, and that is the widest of several such stretches. But to count as hyperbolic it has to be larger in size than ε₂ in both, and no such range is 0.05 eV wide. Within that stretch it comes nearest at 5.47 eV, where ε is −0.75 + 4.3i at 3° from a and 0.75 + 4.2i along b."]}, "run_times": {"this_property": ["r²SCAN+rVV10 single point with independent-particle optics (12 atoms, 245 k-points, 203 bands, k·p interpolation between the k-points): 1.9 min on 16 vCPUs (AMD EPYC)."]}}